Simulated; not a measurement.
{"series": "Ni(iPr-amd)2* → Ni(iPr-amd)* + iPr-amd* (iPr-amd is N,N'-diisopropylacetamidinate, C8H17N2), on the clean faces of conductors", "what_changes": "the face", "about": "These values are gathered from the members' own records, and the series may have further members that aren't given here. A pair of members is compared in the methods that have both. The methods disagree on it if two put it in opposite orders, each by more than any stated margin, and it's otherwise too close to tell if one is within that margin. Signs are counted likewise. A percentage is null where the mean size is within the margin. Agreement between methods doesn't show that they're right.", "quantities": [{"quantity": "the reaction's energy, in eV", "methods_and_checks": ["Plane-wave PAW DFT. rev-vdW-DF2 made the structures and vibrations, from starts that learned potentials proposed, and r²SCAN+rVV10, optB88-vdW and RPBE are single points on those structures. optB88-vdW is close kin to rev-vdW-DF2, so their agreement shows little, and RPBE has no dispersion, so it binds large fragments too weakly. A star marks what is adsorbed. Each fragment is alone in its cell on a clean face, where a film that grows is crowded and rough. Energies are electronic, with no zero-point energy unless they say so. Against 9 binding energies of H, O and small molecules on Ru, Rh and Ir, derived from measurements, the mean absolute error was 0.33 eV (29% of the mean size) in rev-vdW-DF2, 0.49 (43%) in r²SCAN+rVV10, 0.33 (29%) in optB88-vdW and 0.29 (25%) in RPBE. In rev-vdW-DF2, all of them were too strong. RPBE's error is mostly that of NH₃ and two alkanes, which it binds too weakly or not at all. In rev-vdW-DF2, 7 differences between them of over 0.2 eV (0.61 on average) were 25% off, and 100% had the right sign. So rev-vdW-DF2 missed our pass mark (0.2 eV and 25%, with differences under 50% off and 85% right in sign). Trends between faces are barely tested. No measured case had a halogen, a precursor or a large ligand, or was on Mo or a compound. In all 26 whole reactions that were checked against tabulated enthalpies (of metal halides, carbonyls and RuO₄), all four methods put the way from the gaseous precursor to the film too far uphill, by a mean 1.6 to 1.9 eV a molecule (47% to 57% of the mean size). Their spread doesn't show this error, and how it's shared among the steps is unknown."], "members": [{"member": "NiAl(100)", "note": "Ni(iPr-amd)2* is taken as it lands from the gas, with no full bond from its Ni to the slab. A form with one may be much lower, and may be the one in which it lands on another face. ", "rev-vdW-DF2": -5.87, "r²SCAN+rVV10": -6.16, "optB88-vdW": -5.76, "RPBE": -4.67}, {"member": "NiAl(110)", "rev-vdW-DF2": -1.42, "r²SCAN+rVV10": -1.31, "optB88-vdW": -1.35, "RPBE": -1.85}, {"member": "NiSi(010)", "rev-vdW-DF2": -2.22, "r²SCAN+rVV10": -2.45, "optB88-vdW": -1.96}, {"member": "NiSi(111)", "rev-vdW-DF2": -2.69, "r²SCAN+rVV10": -2.86, "optB88-vdW": -2.53, "RPBE": -3.08}, {"member": "NiSi₂(111)", "rev-vdW-DF2": -1.87, "r²SCAN+rVV10": -2.03, "optB88-vdW": -1.7, "RPBE": -2.35}, {"member": "Ni₂Al₃(10-11)", "rev-vdW-DF2": -1.27, "r²SCAN+rVV10": -1.32, "optB88-vdW": -1.24, "RPBE": -1.87}, {"member": "δ-Ni₂Si(100)", "note": "Ni(iPr-amd)2* is taken as it lands from the gas, with no full bond from its Ni to the slab. A form with one may be much lower, and may be the one in which it lands on another face.", "rev-vdW-DF2": -1.84, "r²SCAN+rVV10": -1.83, "optB88-vdW": -1.7, "RPBE": -1.78}]}, {"quantity": "the barrier, as the rise from the reactants to the highest of them, the top and the products, in eV"}]}